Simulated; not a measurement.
{"formula": "Ag2ZnSnS4", "space_group": "I-42m", "property": "core-level shift in X-ray photoemission", "of": {"line": "Ag 3d", "reference": "silver, in space group 225"}, "method": {"name": "r²SCAN without spin–orbit coupling, with a core electron taken out of one atom in a supercell of 64 atoms, and the valence electrons relaxed (ΔSCF). Our own script subtracts the reference crystal's result", "program": "VASP 6.6.1, with our DFT code and pydefect 0.10.1 for a charged supercell's images", "known_error": "In our tests on 31 lines of mostly covalent crystals with a gap and no oxygen or halogen, it missed the measured shifts by 0.3 eV on average, usually too high, and by about 0.9 in diamond, AlN and ZnS, while in ionic oxides most shifts were about 1 eV too high."}, "notes": ["The hole leaves the supercell charged. The screening part includes a correction of +0.26 eV for its periodic images, with the electrons' permittivity of 6.8 to 7.1 that our DFT code gives in r²SCAN.", "Counted from the valence band's top, as the known error's measurements of such crystals are too, a shift tells as much of that top as of the atom's charge. Counted from the Fermi level, as most spectra are, the line would lie higher by up to that top's real distance from the conduction band. The top is r²SCAN's, whose error differs between kinds of state, so a small shift between two crystals with unlike tops may be the functional's.", "A positive shift is a higher binding energy than the reference's. The initial-state part is from the level's depth in the ground state, and the screening part is positive where the hole is screened less well than in the reference. Satellites, vibrations and surfaces are left out.", "The level's depth is from the crystal's own cell, and the screening part from two runs of the supercell with the same settings, with the hole and without. There the hole's atom is a species of its own, and the others may have softer PAW files.", "The reference was calculated at its measured structure.", "The remaining notes are on the crystal's structure and ground state.", "A real form can lie above another if it is made at high pressure or temperature. DFT can also misrank two forms, as r²SCAN puts rutile above anatase, and hcp Co above bcc.", "r²SCAN puts Cu's and Ag's filled d levels too high, so such a compound's gap is typically 0.6 to 1.1 eV too narrow, and can close."], "caution": "The crystal's structure or ground state is in some doubt; see the notes after the results.", "values": {"binding_energy_from_the_valence_band_top_eV": 367.41, "binding_energy_shift_eV": -0.89, "initial_state_part_eV": -1.8, "screening_part_eV": 0.91, "counted_from": "the valence band's top", "reference_counted_from": "the Fermi level"}, "structure": {"cell": {"a": 5.48, "c": 12.211}, "sites": [["Ag", "4d", 0, 0.5, 0.25], ["Zn", "2a", 0, 0, 0], ["Sn", "2b", 0, 0, 0.5], ["S", "8i", 0.2443, 0.2443, 0.1145]], "relaxed_in": "r²SCAN", "starting_structure": "a calculated one from the Materials Project"}, "ground_state": {"method": "r²SCAN", "program": "our DFT code", "energy_above_hull_meV_per_atom": 20, "magnetic_order": "none"}, "notes_on_the_results": {"notes": ["The remaining notes are on the crystal's structure and ground state.", "The crystal lies 20 meV per atom above another structure of this formula, one from Alexandria in space group I-4."]}, "run_times": {"this_property": ["Our DFT code, r²SCAN DFPT permittivity and Born charges with their ground state (8 atoms, 200 k-points, 960-point non-uniform k-mesh for the field's response in a reduced basis): 9.3 min on 16 vCPUs (AMD EPYC).", "pydefect, image-charge correction: 2 s on 4 vCPUs (Intel Xeon).", "Its runs, timed or not, include those on its reference."]}}